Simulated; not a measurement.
{"formula": "PtSeCl", "space_group": "P4_2/mmc", "property": "plasma frequency and Fermi velocity", "method": {"name": "r²SCAN", "program": "The DFT code and BoltzTraP2 26.3.1", "known_error": "In our tests on 28 metals, its plasma frequencies missed the measured ones by 13% in the median and were mostly too high, most of all in the magnets Fe and FeSn, at 1.7 and 2.6 times the measured."}, "notes": ["BoltzTraP2 interpolated the bands from 195 irreducible k-points. The sums over the Fermi surface are at 300 K, without spin–orbit coupling. The plasma frequency is Drude's, unscreened. All electrons are taken to have one mean free path λ, which isn't calculated. Correlations that make electrons heavier are left out."], "caution": "Some of these results are doubtful; see the notes after them.", "structure": {"cell": {"a": 7.193, "c": 5.448}, "sites": [["Pt", "4j", 0.2508, 0, 0], ["Se", "4l", 0.2253, 0, 0.5], ["Cl", "4k", 0.2278, 0.5, 0.5]], "relaxed_in": "r²SCAN", "starting_structure": "a calculated one, made by putting other elements into a structure from the Materials Project or the Crystallography Open Database and relaxing it with the learned potential PET-OMat"}, "values": {"plasma_frequency_eV": 4.8, "rms_fermi_velocity_1e5_m_per_s": 10.2, "resistivity_times_mean_free_path_1e-16_ohm_m2": 23.0, "lowest_plasma_frequency_eV": 0.98, "highest_plasma_frequency_eV": 8.2, "resistivity_times_mean_free_path_along_best_axis_1e-16_ohm_m2": 8.22, "resistivity_times_mean_free_path_along_worst_axis_1e-16_ohm_m2": 223}, "ground_state": {"method": "r²SCAN", "program": "dft", "energy_above_hull_meV_per_atom": 0, "magnetic_order": "none"}, "notes_on_the_results": {"notes": ["The plasma frequency is 0.98 eV in the ab plane and 8.20 along c, with a root mean square of 4.80. On their own k-mesh, these sums have 0.20 states per eV and atom at the Fermi level.", "The resistivity times λ is 223 × 10⁻¹⁶ Ω m² in the ab plane and 8.22 along c, with a harmonic mean of 23.0.", "Its free electrons move almost only along one direction. Such a metal often opens a gap by a Peierls distortion, which needs a larger cell or less symmetry than the relaxation allows."]}, "run_times": {"this_property": ["r²SCAN single point with band energies (12 atoms, 160 k-points, bands at 36 k-points): 39 s on 4 vCPUs (Intel Xeon).", "r²SCAN single point with band energies, 4 runs (12 atoms, 160 k-points): from 17 s (bands at 90 k-points) to 30 s (bands at 320 k-points) on 16 vCPUs (Intel Xeon), summing to 90 s.", "BoltzTraP2, band interpolation and Boltzmann transport, 3 runs (12 atoms, 8 bands): from 3 s (90 irreducible k-points) to 4 s (195 irreducible k-points) on 4 vCPUs (AMD EPYC), summing to 11 s.", "Together these used 27 vCPU-minutes."]}}